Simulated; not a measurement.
{"formula": "Sr2InGa", "space_group": "P2_1/m", "property": "magnetic ground state among collinear orders", "method": {"name": "r²SCAN", "program": "dft", "known_error": "On metals with no moment on V to Ni or in an f shell in our tests, it told rightly whether a magnet has a net moment or is an antiferromagnet in 4 of 7, gave moments to 7 of 18 that have no magnetic order, and made weak magnets' moments several times too large. Its competing phases and elements may have used any of our builds. Put on one zero, their energies agreed within 0.13 meV per atom in nine of ten, but about one magnetic run in fifty ended in another state."}, "notes": ["The moments are spins alone, and a site's is that within a sphere whose radius is about 0.4 of its atom's shortest bond.", "The polarisation is averaged over about 0.1 eV, and is negative since it favours the spin of the negative moments."], "caution": "Some of these results are doubtful; see the notes after them.", "values": {"magnetic_order": "ferrimagnetic", "kind_of_order_is_decided_in_this_method": true, "net_moment_μB_per_formula_unit": 0.01, "magnetisation_T": 0.001, "site_moments_μB": {"In": -0.1, "Ga": 0.14}, "spin_polarisation_at_fermi_level_percent": -3, "list_of_orders": [{"order": "weak moments", "energy_meV_per_magnetic_atom": 0}, {"order": "no moments", "energy_meV_per_magnetic_atom": 24}]}, "structure": {"cell": {"a": 6.686, "b": 4.707, "c": 9.014, "beta": 109.81}, "sites": [["Sr", "2e", 0.2107, 0.25, 0.4336], ["Sr", "2e", 0.2158, 0.25, 0.9231], ["In", "2e", 0.6363, 0.25, 0.7824], ["Ga", "2e", 0.6341, 0.25, 0.2859]], "relaxed_in": "r²SCAN", "starting_structure": "a calculated one from the Alexandria database"}, "ground_state": {"method": "r²SCAN", "program": "dft", "energy_above_hull_meV_per_atom": 22}, "notes_on_the_results": {"notes": ["By their coarse meshes of k-points, the list's energies can be several meV off.", "Spins are opposed in all of the Ga–In pairs at 2.90 Å. DFT often gives a metal weak moments that the real one lacks, so this one's may not be real.", "This is the lowest state found from two collinear starts. The list's distances and energies, per In or Ga atom, are from rougher runs with fewer k-points, on the structure relaxed from parallel spins. With the two compared states relaxed and with the full k-points, the best other state whose large spins aren't parallel, which has no moments, lies 23 meV per In or Ga atom higher."]}}